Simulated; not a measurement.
{"series": "Core levels after adsorption of ethyl compounds, EtX, on bare W(110)", "what_changes": "the head group X", "about": "These values are gathered from the members' own records, and the series may have further members that aren't given here. A pair of members is compared in the methods that have both. The methods disagree on it if two put it in opposite orders, each by more than any stated margin, and it's otherwise too close to tell if one is within that margin. Signs are counted likewise. A percentage is null where the mean size is within the margin. Agreement between methods doesn't show that they're right.", "quantities": [{"quantity": "O 1s binding energy from the Fermi level, in eV", "methods_and_checks": ["Plane-wave PAW DFT in VASP 6.6.1, as the difference of total energies with and without a core hole, corrected on a surface for the hole's periodic images. Each functional takes the same structure, which r²SCAN+rVV10 in our DFT code relaxed, mostly from a learned potential's proposal. Each element's binding energies are tied to one measured line, so the functionals' agreement on their size shows little, and it's their changes between members that test them. The runs have a frozen core, and on our test molecules r²SCAN's 2p shifts of Al, Si, P and S were on average 6 to 7% larger than all-electron PySCF's, by up to 0.6 eV, and some metals' were off by as large a share or more. A small shift whose initial- and final-state parts nearly cancel can be off by a larger one. A member with unlike atoms of an element gives the sort that its note names. Unless the quantity names an element, that atom can be of another element from one member to the next, as the one that binds comes first. Outside metals each face has its own zero, its vacuum level, so a change of binding energy between faces includes that of their potentials, and spectra wouldn't show it as it stands. Members can differ in their site and coverage, and their own records have the known errors."], "members": [{"member": "EtOH", "note": "1s of O in EtOH, bonded to H and C, and to W of the surface; its sort is unchecked against measurements", "r²SCAN": 533.55, "RPBE": 533.53, "PBEsol": 533.59}, {"member": "EtCOOH", "note": "1s of O in EtCOOH, bonded to C, and to 2 W of the surface; its sort is unchecked against measurements", "r²SCAN": 531.55, "RPBE": 531.6, "PBEsol": 531.79}], "agreement": {"margin": 0.1, "all methods": {"on_each_member's_sign": {"agree": 2, "disagree": 0}, "on_each_pair's_order": {"agree": 1, "disagree": 0}}, "RPBE against r²SCAN": {"on_each_member's_sign": {"agree": 2, "disagree": 0}, "on_each_pair's_order": {"agree": 1, "disagree": 0}, "mean_difference": 0.015, "mean_absolute_difference_as_percent_of_the_mean_size": 0.0, "mean_absolute_difference_in_changes_between_members_as_percent_of_their_mean_size": 3.5}, "PBEsol against r²SCAN": {"on_each_member's_sign": {"agree": 2, "disagree": 0}, "on_each_pair's_order": {"agree": 1, "disagree": 0}, "mean_difference": 0.14, "mean_absolute_difference_as_percent_of_the_mean_size": 0.0, "mean_absolute_difference_in_changes_between_members_as_percent_of_their_mean_size": 10.0}}}, {"quantity": "shift of the named atom's line from the free molecule's, in eV", "methods_and_checks": ["Plane-wave PAW DFT in VASP 6.6.1, as the difference of total energies with and without a core hole, corrected on a surface for the hole's periodic images. Each functional takes the same structure, which r²SCAN+rVV10 in our DFT code relaxed, mostly from a learned potential's proposal. Each element's binding energies are tied to one measured line, so the functionals' agreement on their size shows little, and it's their changes between members that test them. The runs have a frozen core, and on our test molecules r²SCAN's 2p shifts of Al, Si, P and S were on average 6 to 7% larger than all-electron PySCF's, by up to 0.6 eV, and some metals' were off by as large a share or more. A small shift whose initial- and final-state parts nearly cancel can be off by a larger one. A member with unlike atoms of an element gives the sort that its note names. Unless the quantity names an element, that atom can be of another element from one member to the next, as the one that binds comes first. Outside metals each face has its own zero, its vacuum level, so a change of binding energy between faces includes that of their potentials, and spectra wouldn't show it as it stands. Members can differ in their site and coverage, and their own records have the known errors."], "members": [{"member": "EtOH", "note": "1s of O in EtOH, bonded to H and C, and to W of the surface; counted from free EtOH's O bonded to H and C; its sort is unchecked against measurements", "r²SCAN": -0.3, "RPBE": -0.52, "PBEsol": -0.33}, {"member": "EtSH", "note": "2p3/2 of S in EtSH, bonded to H and C, and to 2 W of the surface; counted from free EtSH's S bonded to H and C; its sort is unchecked against measurements", "r²SCAN": -0.15, "RPBE": -0.39, "PBEsol": -0.21}, {"member": "EtCOOH", "note": "1s of O in EtCOOH, bonded to C, and to 2 W of the surface; counted from free EtCOOH's O bonded to C; its sort is unchecked against measurements", "RPBE": -1.67, "PBEsol": -1.42}, {"member": "EtI", "note": "3d5/2 of I in EtI, bonded to C, and to 2 W of the surface; counted from free EtI's I bonded to C; its sort is unchecked against measurements", "r²SCAN": -0.61, "RPBE": -0.86, "PBEsol": -0.7}]}, {"quantity": "C 1s binding energy from the Fermi level, in eV", "methods_and_checks": ["Plane-wave PAW DFT in VASP 6.6.1, as the difference of total energies with and without a core hole, corrected on a surface for the hole's periodic images. Each functional takes the same structure, which r²SCAN+rVV10 in our DFT code relaxed, mostly from a learned potential's proposal. Each element's binding energies are tied to one measured line, so the functionals' agreement on their size shows little, and it's their changes between members that test them. The runs have a frozen core, and on our test molecules r²SCAN's 2p shifts of Al, Si, P and S were on average 6 to 7% larger than all-electron PySCF's, by up to 0.6 eV, and some metals' were off by as large a share or more. A small shift whose initial- and final-state parts nearly cancel can be off by a larger one. A member with unlike atoms of an element gives the sort that its note names. Unless the quantity names an element, that atom can be of another element from one member to the next, as the one that binds comes first. Outside metals each face has its own zero, its vacuum level, so a change of binding energy between faces includes that of their potentials, and spectra wouldn't show it as it stands. Members can differ in their site and coverage, and their own records have the known errors."], "members": [{"member": "EtOH", "note": "1s of C in EtOH, bonded to 2 H, O and C; its sort is unchecked against measurements", "r²SCAN": 286.79, "RPBE": 286.73, "PBEsol": 286.69}, {"member": "EtSH", "note": "1s of C in EtSH, bonded to 2 H, C and S; its sort is unchecked against measurements", "r²SCAN": 285.09, "RPBE": 285.07, "PBEsol": 285.08}, {"member": "EtCOOH", "note": "1s of C in EtCOOH, bonded to 2 O and C, and to W of the surface; its sort is unchecked against measurements", "r²SCAN": 286.43, "RPBE": 286.43, "PBEsol": 286.58}, {"member": "EtI", "note": "1s of C in EtI, bonded to 2 H, C and I; its sort is unchecked against measurements", "r²SCAN": 283.96, "RPBE": 283.97, "PBEsol": 284.05}], "agreement": {"margin": 0.1, "all methods": {"on_each_member's_sign": {"agree": 4, "disagree": 0}, "on_each_pair's_order": {"agree": 6, "disagree": 0}}, "RPBE against r²SCAN": {"on_each_member's_sign": {"agree": 4, "disagree": 0}, "on_each_pair's_order": {"agree": 6, "disagree": 0}, "mean_difference": -0.0175, "mean_absolute_difference_as_percent_of_the_mean_size": 0.0, "mean_absolute_difference_in_changes_between_members_as_percent_of_their_mean_size": 2.3}, "PBEsol against r²SCAN": {"on_each_member's_sign": {"agree": 4, "disagree": 0}, "on_each_pair's_order": {"agree": 6, "disagree": 0}, "mean_difference": 0.0325, "mean_absolute_difference_as_percent_of_the_mean_size": 0.0, "mean_absolute_difference_in_changes_between_members_as_percent_of_their_mean_size": 8.6}}}, {"quantity": "shift from the substrate's own line, of a surface atom that the species has changed, in eV", "methods_and_checks": ["Plane-wave PAW DFT in VASP 6.6.1, as the difference of total energies with and without a core hole, corrected on a surface for the hole's periodic images. Each functional takes the same structure, which r²SCAN+rVV10 in our DFT code relaxed, mostly from a learned potential's proposal. Each element's binding energies are tied to one measured line, so the functionals' agreement on their size shows little, and it's their changes between members that test them. The runs have a frozen core, and on our test molecules r²SCAN's 2p shifts of Al, Si, P and S were on average 6 to 7% larger than all-electron PySCF's, by up to 0.6 eV, and some metals' were off by as large a share or more. A small shift whose initial- and final-state parts nearly cancel can be off by a larger one. A member with unlike atoms of an element gives the sort that its note names. Unless the quantity names an element, that atom can be of another element from one member to the next, as the one that binds comes first. Outside metals each face has its own zero, its vacuum level, so a change of binding energy between faces includes that of their potentials, and spectra wouldn't show it as it stands. Members can differ in their site and coverage, and their own records have the known errors."], "members": [{"member": "EtOH", "note": "4f7/2 of surface W bonded to 10 W, and to O of the species; its sort is unchecked against measurements", "r²SCAN": 0.05, "RPBE": 0.05, "PBEsol": 0.06}, {"member": "EtSH", "note": "4f7/2 of surface W bonded to 10 W, and to S of the species; its sort is unchecked against measurements", "r²SCAN": -0.2, "RPBE": -0.19, "PBEsol": -0.18}, {"member": "EtCOOH", "note": "4f7/2 of surface W bonded to 10 W, and to O of the species; its sort is unchecked against measurements", "r²SCAN": -0.01, "RPBE": 0.0, "PBEsol": 0.01}, {"member": "EtI", "note": "4f7/2 of surface W bonded to 10 W, and to I of the species; its sort is unchecked against measurements", "r²SCAN": -0.2, "RPBE": -0.19, "PBEsol": -0.18}], "agreement": {"margin": 0.1, "all methods": {"on_each_member's_sign": {"agree": 2, "disagree": 0, "too_close_to_tell": 2}, "on_each_pair's_order": {"agree": 4, "disagree": 0, "too_close_to_tell": 2}}, "RPBE against r²SCAN": {"on_each_member's_sign": {"agree": 2, "disagree": 0, "too_close_to_tell": 2}, "on_each_pair's_order": {"agree": 4, "disagree": 0, "too_close_to_tell": 2}, "mean_difference": 0.0075, "mean_absolute_difference_as_percent_of_the_mean_size": 6.5, "mean_absolute_difference_in_changes_between_members_as_percent_of_their_mean_size": 3.2}, "PBEsol against r²SCAN": {"on_each_member's_sign": {"agree": 2, "disagree": 0, "too_close_to_tell": 2}, "on_each_pair's_order": {"agree": 4, "disagree": 0, "too_close_to_tell": 2}, "mean_difference": 0.0175, "mean_absolute_difference_as_percent_of_the_mean_size": 15.2, "mean_absolute_difference_in_changes_between_members_as_percent_of_their_mean_size": 3.2}}}]}